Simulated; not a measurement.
{"formula": "Sr2CaWO6", "space_group": "I4/m", "property": "refractive index and optical absorption", "method": {"name": "r²SCAN by independent particles, moved to HSE06's gap, without excitons, local fields, phonons or spin–orbit coupling", "program": "dft", "known_error": "In our tests on 54 crystals with direct gaps over 1.2 eV, it missed the refractive index measured below the gap by 3% on average, while Abbe numbers were about a quarter too high, and absorption near the edge was often only half the measured."}, "notes": ["If p, d or f levels of W form a band edge, spin–orbit coupling mixes them, which can brighten a weak or forbidden transition, though not one that parity forbids, and can shrink the spread between polarisations.", "The onsets share the error of HSE06's gap. In our tests on 35 oxides of early transition metals to which it gave over 4 eV, HSE06's gap was always wider than the measured one, mostly an edge of absorption, by 1.0 eV on average.", "Coordinates of k are in the reciprocal axes of the conventional cell.", "The remaining notes are on the crystal's structure and ground state.", "A real form can lie above another if it is made at high pressure or temperature. DFT can also misrank two forms, as r²SCAN puts rutile above anatase, and hcp Co above bcc.", "In a wide-gap oxide of Ti, V, Nb, Ta, Mo or W, the gap in r²SCAN is typically 0 to 15% below the measured edge of absorption, by our tests."], "values": {"refractive_index_at_long_wavelengths": 2.01, "electronic_permittivity": 4.04, "refractive_index_at_589_nm": 2.06, "refractive_index_at_589_nm_by_polarisation": {"across c": 2.06, "along c": 2.07}, "birefringence_at_long_wavelengths": 0.008, "birefringence_at_589_nm": 0.007, "abbe_number": 27, "onset_of_direct_absorption_at_1_per_μm_eV": 4.82, "onset_above_band_gap_eV": 0.27, "onset_of_direct_absorption_at_10_per_μm_eV": 5.0, "direct_absorption_at_589_nm_per_μm": 0, "efficiency_of_an_ideal_solar_cell_0.5_μm_thick_by_direct_absorption_percent": 0.0}, "structure": {"cell": {"a": 5.754, "c": 8.355}, "sites": [["Sr", "4d", 0, 0.5, 0.25], ["Ca", "2a", 0, 0, 0], ["W", "2b", 0, 0, 0.5], ["O", "4e", 0, 0, 0.2694], ["O", "8h", 0.2091, 0.3366, 0]], "relaxed_in": "r²SCAN", "starting_structure": "a calculated one from the Materials Project"}, "ground_state": {"method": "r²SCAN", "program": "dft", "energy_above_hull_meV_per_atom": 17, "magnetic_order": "none"}, "notes_on_the_results": {"notes": ["Every transition is moved up by 1.02 eV, which makes the least direct gap 4.60 eV, as in HSE06. The band gap in HSE06 is 4.55 eV, and without phonons nothing is absorbed between the two.", "The transition across r²SCAN's least direct gap, at the zone-boundary point k = (0.5, 0.5, 0), is forbidden or nearly so: its Kane energy 2|p|²/m is under 0.01 eV. The first transition at that point whose mean Kane energy is 1 eV or more lies 0.41 eV higher.", "Some polarisation reaches 1 per μm at 4.74 eV, and at 4.89 eV all of them do, a spread of 0.15 eV. By axis, it is first reached at 4.89 eV across c and 4.74 eV along c.", "Up to 12 eV, the mean ε₂, smoothed, has peaks of 7.4 at 5.9 eV, 5.0 at 9.1 eV and 4.3 at 11.0 eV.", "The remaining notes are on the crystal's structure and ground state.", "The crystal lies 17 meV per atom above another structure of this formula, a measured one (COD 2104688) in space group P2_1/c."]}, "run_times": {"this_property": ["HSE06 single point with band energies (10 atoms, 4×4×4 k-mesh, bands at 3 k-points): 12 s on 16 vCPUs (AMD EPYC).", "r²SCAN single point with independent-particle optics, 2 runs (10 atoms, 5×5×5 k-mesh): 10 s (1 k-point for the optics, 38 empty bands) and 1.7 min (51 empty bands) on 4 vCPUs (AMD EPYC).", "Together these used 11 vCPU-minutes."]}}